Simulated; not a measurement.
{"formula": "Zr2CoGa8", "space_group": "P4/mmm", "property": "plasma frequency and Fermi velocity", "method": {"name": "r²SCAN", "program": "The DFT code and BoltzTraP2 26.3.1", "known_error": "In our tests on 28 metals, its plasma frequencies missed the measured ones by 13% in the median and were mostly too high, most of all in the magnets Fe and FeSn, at 1.7 and 2.6 times the measured."}, "notes": ["BoltzTraP2 interpolated the bands from 760 irreducible k-points. The sums over the Fermi surface are at 300 K, without spin–orbit coupling. The plasma frequency is Drude's, unscreened. All electrons are taken to have one mean free path λ, which isn't calculated. Correlations that make electrons heavier are left out.", "The remaining notes are on the crystal's structure and ground state.", "r²SCAN puts the magnetic metals Cr, Fe and Co too low in energy beside many of their compounds, so one that has been made can seem unstable, most of all where that element is among its competing phases."], "structure": {"cell": {"a": 4.098, "c": 10.668}, "sites": [["Zr", "2g", 0, 0, 0.3107], ["Co", "1a", 0, 0, 0], ["Ga", "2e", 0, 0.5, 0.5], ["Ga", "2h", 0.5, 0.5, 0.3068], ["Ga", "4i", 0, 0.5, 0.12]], "relaxed_in": "r²SCAN", "starting_structure": "a calculated one from the Alexandria database"}, "values": {"plasma_frequency_eV": 4.96, "rms_fermi_velocity_1e5_m_per_s": 6.54, "resistivity_times_mean_free_path_1e-16_ohm_m2": 14.0, "lowest_plasma_frequency_eV": 3.31, "highest_plasma_frequency_eV": 5.61, "resistivity_times_mean_free_path_along_best_axis_1e-16_ohm_m2": 11.3, "resistivity_times_mean_free_path_along_worst_axis_1e-16_ohm_m2": 26.5}, "ground_state": {"method": "r²SCAN", "program": "dft", "energy_above_hull_meV_per_atom": 9, "magnetic_order": "none"}, "notes_on_the_results": {"notes": ["The plasma frequency is 5.61 eV in the ab plane and 3.31 along c, with a root mean square of 4.96. On their own k-mesh, these sums have 0.36 states per eV and atom at the Fermi level.", "The resistivity times λ is 11.3 × 10⁻¹⁶ Ω m² in the ab plane and 26.5 along c, with a harmonic mean of 14.0."]}, "run_times": {"this_property": ["r²SCAN single point with band energies (11 atoms, 256 k-points, bands at 50 k-points): 21 s on 4 vCPUs (AMD EPYC).", "r²SCAN single point with band energies, 6 runs (11 atoms, 256 k-points): from 9 s (bands at 126 k-points) to 21 s (bands at 760 k-points) on 16 vCPUs (AMD EPYC), summing to 98 s.", "BoltzTraP2, band interpolation and Boltzmann transport, 4 runs (11 atoms, 7 bands): from 6 s (276 irreducible k-points) to 11 s (760 irreducible k-points) on 4 vCPUs (AMD EPYC), summing to 33 s.", "Together these used 30 vCPU-minutes."]}}